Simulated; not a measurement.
{"formula": "ScAu5Zn6", "space_group": "Immm", "property": "Mössbauer parameters", "of": {"nucleus": "197Au"}, "method": {"name": "r²SCAN", "program": "dft", "known_error": "Those of linear gold(I) were 11 to 38% too small, and those of square-planar gold(III) up to 1.9 mm/s off, most of all where the measured one is near zero."}, "notes": ["Spin–orbit coupling is left out, which can move the gradients at and beside Au. In our tests it moved some heavy elements' by next to nothing, and Bi's in Bi₂Se₃ by over half.", "The line was fitted to shifts from −1.47 to +2.45 mm/s, so one outside that range may be further off."], "structure": {"cell": {"a": 4.308, "b": 7.252, "c": 12.363}, "sites": [["Sc", "2a", 0, 0, 0], ["Au", "2d", 0.5, 0, 0.5], ["Au", "4i", 0, 0, 0.3105], ["Au", "4j", 0.5, 0, 0.1478], ["Zn", "4h", 0, 0.2191, 0.5], ["Zn", "8l", 0, 0.2772, 0.1707]], "relaxed_in": "r²SCAN", "starting_structure": "a calculated one from the Alexandria database"}, "values": {"sites": {"Au1": {"isomer_shift_mm_per_s": null, "quadrupole_splitting_mm_per_s": -1.35, "Vzz_1e21_V_per_m2": -12.0, "asymmetry": 0.61, "Vzz_axis": "along b"}, "Au2": {"isomer_shift_mm_per_s": null, "quadrupole_splitting_mm_per_s": 1.25, "Vzz_1e21_V_per_m2": 11.5, "asymmetry": 0.44, "Vzz_axis": "along b"}, "Au3": {"isomer_shift_mm_per_s": null, "quadrupole_splitting_mm_per_s": -0.64, "Vzz_1e21_V_per_m2": -5.61, "asymmetry": 0.67, "Vzz_axis": "along c"}}}, "ground_state": {"method": "r²SCAN", "program": "dft", "energy_above_hull_meV_per_atom": 66, "magnetic_order": "none"}, "notes_on_the_results": {"notes": ["The parameters are for atoms at rest. Velocities are for the γ ray of 77.3 keV. The splitting has the sign of eQVzz, for the ground level's tabulated quadrupole moment Q of +547 mb (Stone, IAEA, INDC(NDS)-0833, 2021). A site's number counts its element's sites in the structure's order.", "At Au1 the isomer shift comes out as +2.38 mm/s.", "At Au2 the isomer shift comes out as +2.36 mm/s.", "At Au3 the isomer shift comes out as +3.75 mm/s.", "By Löwdin's projections in the DFT code, Au1's d orbitals hold 9.76 electrons, and dxy + dx²−y² − (dxz + dyz)/2 − dz² is +0.02, with z along the axis of Vzz; Au2's d orbitals hold 9.79 electrons, and dxy + dx²−y² − (dxz + dyz)/2 − dz² is 0.00, with z along the axis of Vzz; Au3's d orbitals hold 9.70 electrons, and dxy + dx²−y² − (dxz + dyz)/2 − dz² is +0.01, with z along the axis of Vzz. These counts move charge from anions to cations, so they compare only between sites with like neighbours, and to about 0.03 electron. A positive imbalance makes Vzz more positive, but uneven p orbitals, which aren't counted, often outweigh it.", "The isomer shift is against a source in Pt, from the density at the nucleus by a straight line that is fitted to the measured shifts of 12 sites. It misses those by nearly a fifth of their range, so the shift isn't given as a value."]}, "run_times": {"this_property": ["r²SCAN single point with electric field gradients (12 atoms, 1,080 k-points): 1.9 min on 4 vCPUs (Intel Xeon).", "r²SCAN single point with electric field gradients on a coarser k-mesh as a check (12 atoms, 480 k-points): 56 s on 4 vCPUs (Intel Xeon).", "r²SCAN single point (12 atoms, 480 k-points): 15 s on 16 vCPUs (AMD EPYC).", "Together these used 15 vCPU-minutes."]}}